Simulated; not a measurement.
{"material": "Be on diamond(110)", "family": "contacts to diamond", "design": {"semiconductor": "diamond", "face": "(110)", "contact": "Be", "termination": null}, "name": "Be on diamond(110)", "semiconductor": "diamond", "semiconductor_face": "(110)", "contact": "Be", "contact_structure": "hcp", "contact_space_group": "P6_3/mmc", "spin": "none, so any magnetic order is left out", "terminating_element": null, "segregated_element": null, "method": "Periodic cells of alternating semiconductor and contact, each with two interfaces and its own orientation of the contact, which takes the strain. The learned potential PET-MAD chose each cell's endings and arrangement. Our DFT code then relaxed all but the semiconductor's middle in r²SCAN (PAW, 480 eV). A barrier joins r²SCAN's Fermi level to the bulk's HSE06 band edges through the electrostatic potential in that middle, with spin–orbit coupling in the valence edge. It and the interface energy are means of the cell's two interfaces. The interface energy is against the bulk semiconductor and the strained contact, whose strain energy is the learned potential's, at the chemical potentials given, which are in the middle of any range that is left free, and against the pure element for any added atoms. That with no reservoir has each cell at the potentials that favour it least, of those that the two crystals allow. A relaxation has settled once its forces are under 0.12 eV/Å and the next step promises under 0.03 eV, or once they are under 0.35 eV/Å and two steps have gained under 0.03 eV.", "check_against_measurements": {"summary": "This method failed its comparison with measurements on such contacts. Against published hole barriers of 38 contacts on bare or terminated diamond, it was 0.62 eV off (root mean square), and 0.31 eV too high on average. The difference between two contacts or terminations was 0.66 eV off, which ties with the 0.67 eV of predicting none. Compounds and interface energies are unchecked. That comparison came before terminated faces were made to keep their order, and a rerun of most of those cases was no better. The calculated gap is 5.30 eV, against a measured 5.47 (as quoted by Baumann and Nemanich, Journal of Applied Physics 83, 2072, 1998). So these values are this method's, and aren't known to be a real contact's.", "properties": {}}, "notes": ["every interface is clean and at 0 K; the search lets the outer 3 to 4 Å of each crystal mix, which for a reactive metal can take up most or all of the contact, as that may be only 11 Å thick", "the search is short and can miss the lowest arrangement, and the barriers have no image lowering or band bending", "the k-mesh is shifted to leave out the zone's centre, so states at a band's very edge aren't sampled; a negative barrier means that the Fermi level lies in the band, and its size is rough", "VASP supplied the band edges' small steps from the k-mesh to the true extrema, and the spin–orbit shift"], "electron_barrier_eV": 4.26, "hole_barrier_eV": 1.04, "hse06_band_gap_eV": 5.3, "interface_energy_J_per_m2": 3.53, "interface_energy_with_no_reservoir_J_per_m2": 3.53, "values_are": "means over the cells", "cells_without_a_result": 0, "barrier_standard_error_eV": 0.17, "barrier_standard_error_is": "from these cells' scatter", "chemical_potentials_against_the_elements_eV": {"C": 0.0, "Be": 0.0}, "cells": [{"contact_face": "(0001)", "contact_strains_percent": [5.2, -4.1], "area_angstrom2": 44.8, "formula": "C140Be74", "electron_barrier_eV": 4.44, "hole_barrier_eV": 0.85, "interface_energy_J_per_m2": 3.46, "k_mesh": [4, 4, 1], "largest_force_eV_per_angstrom": 0.279, "relaxation_settled": true, "thickest_mixed_layer_angstrom": 0.0, "contact_atoms": 74, "contact_atoms_over_3.6_angstrom_from_the_semiconductors": 40, "structure_from_the_learned_potential": {"lattice_angstrom": [[-5.035, 3.561, 0.0], [-2.518, -7.121, 0.0], [-1.112, 1.209, 31.742]], "species": ["Be", "Be", "Be", "Be", "Be", "Be", "Be", "Be", "Be", "Be", "Be", "Be", "Be", "Be", "Be", "Be", "Be", "C", "C", "C", "C", "C", "C", "C", "C", "C", "C", "C", "C", "C", "C", "C", "C", "C", "C", "C", "C", "C", "C", "C", "C", "C", "C", "C", "C", "C", "C", "C", "C", "C", "C", "C", "C", "C", "C", "C", "C", "C", "C", "C", "C", "C", "C", "C", "C", "C", "C", "C", "C", "C", "C", "C", "C", "C", "C", "C", "C", "C", "C", "C", "C", "C", "C", "C", "C", "C", "C", "C", "C", "C", "C", "C", "C", "C", "C", "C", "C", "C", "C", "C", "C", "C", "C", "C", "C", "C", "C", "C", "C", "C", "C", "C", "C", "C", "C", "C", "C", "C", "C", "C", "C", "C", "C", "C", "C", "C", "C", "C", "C", "C", "C", "C", "C", "C", "C", "C", "C", "C", "C", "C", "C", "C", "C", "C", "C", "C", "C", "C", "C", "C", "C", "C", "C", "C", "C", "C", "C", "Be", "Be", "Be", "Be", "Be", "Be", "Be", "Be", "Be", "Be", "Be", "Be", "Be", "Be", "Be", "Be", "Be", "Be", "Be", "Be", "Be", "Be", "Be", "Be", "Be", "Be", "Be", "Be", "Be", "Be", "Be", "Be", "Be", "Be", "Be", "Be", "Be", "Be", "Be", "Be", "Be", "Be", "Be", "Be", "Be", "Be", "Be", "Be", "Be", "Be", "Be", "Be", "Be", "Be", "Be", "Be", "Be"], "cartesian_positions_angstrom": [[-1.827, -0.932, -11.429], [-4.536, 1.909, -11.428], [-2.532, -6.651, -11.413], [-5.829, -1.667, -11.4], [-3.036, -4.523, -11.402], [-4.092, -0.226, -11.403], [-1.308, -3.074, -11.407], [-2.252, 1.182, -11.398], [-3.588, -2.344, -11.353], [-5.298, -3.827, -11.341], [-5.115, 0.846, -9.59], [-1.176, 0.022, -9.585], [-1.89, -4.876, -9.479], [-4.793, -1.547, -9.361], [-4.03, -4.672, -9.347], [-2.481, -1.706, -9.339], [-3.822, 2.582, -9.326], [-2.511, 0.001, -8.223], [-3.795, 0.883, -8.222], [-6.286, -2.605, -8.221], [-5.052, -3.56, -8.214], [-3.776, -2.669, -8.215], [-2.543, -3.623, -8.209], [-2.508, -7.057, -8.2], [-1.281, -2.732, -8.2], [-3.804, -6.187, -8.16], [-5.023, -0.046, -8.154], [-5.04, 2.678, -6.946], [-2.512, -0.899, -6.937], [-1.259, -1.784, -6.945], [-3.789, 1.791, -6.939], [-5.051, -4.432, -6.912], [-3.765, -1.796, -6.916], [-5.022, -0.915, -6.907], [-3.797, -5.321, -6.906], [-6.292, -1.775, -6.91], [-2.532, -4.46, -6.905], [-1.251, -2.674, -5.666], [-3.778, 0.891, -5.672], [-2.522, -0.003, -5.666], [-0.009, -0.002, -5.664], [-5.028, -0.004, -5.661], [-1.269, 0.887, -5.661], [-2.514, -3.562, -5.656], [-5.042, -3.556, -5.65], [-3.772, -2.676, -5.658], [-6.302, -2.675, -5.658], [-3.772, 1.78, -4.409], [-1.263, -1.779, -4.407], [-2.523, -0.894, -4.404], [-5.036, 2.664, -4.405], [-2.516, -4.454, -4.4], [-5.032, -4.454, -4.399], [-3.78, -1.782, -4.4], [-5.039, -0.892, -4.4], [-3.776, -5.346, -4.4], [-6.297, -1.784, -4.404], [-2.518, 0.0, -3.147], [-3.777, -2.67, -3.147], [-5.036, -3.561, -3.147], [-3.777, 0.89, -3.147], [0.0, 0.0, -3.147], [-1.259, -2.67, -3.147], [-2.518, -3.561, -3.147], [-1.259, 0.89, -3.147], [-5.036, 0.0, -3.147], [-6.294, -2.67, -3.147], [-3.777, -5.341, -1.888], [-2.518, -0.89, -1.888], [-3.777, -1.78, -1.888], [-5.036, -4.451, -1.888], [-6.294, -1.78, -1.888], [-5.036, 2.67, -1.888], [-1.259, -1.78, -1.888], [-2.518, -4.451, -1.888], [-3.777, 1.78, -1.888], [-5.036, -0.89, -1.888], [-2.518, -3.561, -0.629], [-1.259, 0.89, -0.629], [-2.518, 0.0, -0.629], [-3.777, -2.67, -0.629], [-5.036, 0.0, -0.629], [-6.294, -2.67, -0.629], [0.0, 0.0, -0.629], [-1.259, -2.67, -0.629], [-5.036, -3.561, -0.629], [-3.777, 0.89, -0.629], [-1.259, -1.78, 0.629], [-2.518, -4.451, 0.629], [-3.777, -5.341, 0.629], [-2.518, -0.89, 0.629], [-3.777, 1.78, 0.629], [-5.036, -0.89, 0.629], [-6.294, -1.78, 0.629], [-5.036, 2.67, 0.629], [-3.777, -1.78, 0.629], [-5.036, -4.451, 0.629], [0.0, 0.0, 1.888], [-1.259, -2.67, 1.888], [-2.518, -3.561, 1.888], [-1.259, 0.89, 1.888], [-5.036, -3.561, 1.888], [-3.777, 0.89, 1.888], [-5.036, 0.0, 1.888], [-6.294, -2.67, 1.888], [-2.518, 0.0, 1.888], [-3.777, -2.67, 1.888], [-6.294, -1.78, 3.147], [-5.036, 2.67, 3.147], [-1.259, -1.78, 3.147], [-2.518, -4.451, 3.147], [-3.777, -1.78, 3.147], [-5.036, -4.451, 3.147], [-3.777, 1.78, 3.147], [-5.036, -0.89, 3.147], [-3.777, -5.341, 3.147], [-2.518, -0.89, 3.147], [-5.035, -3.56, 4.4], [-3.776, 0.89, 4.4], [-2.518, -0.001, 4.4], [-2.519, -7.12, 4.401], [-1.258, 0.89, 4.403], [-3.776, -2.673, 4.403], [-6.294, -2.671, 4.399], [-2.514, -3.561, 4.406], [-5.031, -0.003, 4.412], [-1.255, -2.673, 4.409], [-5.029, -4.452, 5.657], [-3.772, -5.343, 5.658], [-5.038, 2.672, 5.661], [-2.518, -0.888, 5.666], [-6.287, -1.779, 5.658], [-3.78, 1.781, 5.66], [-2.513, -4.449, 5.669], [-3.774, -1.782, 5.666], [-1.26, -1.782, 5.668], [-5.033, -0.89, 5.678], [-6.283, -2.681, 6.911], [-1.261, 0.883, 6.91], [-7.541, -3.552, 6.91], [-5.027, -3.571, 6.916], [-2.524, 0.018, 6.916], [-3.783, 0.901, 6.927], [-3.777, -2.669, 6.939], [-2.526, -3.559, 6.945], [-5.041, 0.009, 6.947], [-1.26, -2.667, 6.949], [-6.289, -1.816, 8.181], [-2.546, -4.499, 8.192], [-2.53, -0.85, 8.176], [-1.236, -1.729, 8.205], [-3.788, -5.4, 8.21], [-5.021, -4.454, 8.21], [-5.016, 2.732, 8.22], [-3.778, 1.781, 8.219], [-3.768, -1.775, 8.237], [-5.055, -0.892, 8.238], [-3.778, -3.435, 9.313], [-6.046, -3.322, 9.333], [-2.724, 0.631, 9.369], [-5.026, 0.805, 9.371], [-3.094, -6.656, 9.476], [-6.453, -0.8, 9.58], [-2.395, -1.791, 9.593], [-4.647, -4.489, 11.325], [-2.844, -3.112, 11.383], [-2.33, -5.244, 11.414], [-1.626, 0.477, 11.41], [-4.4, 3.344, 11.392], [-5.136, -2.38, 11.4], [-3.855, 1.191, 11.38], [-1.067, -1.686, 11.405], [-5.57, -0.251, 11.444], [-3.356, -0.951, 11.439], [-6.432, -2.571, 13.202], [-4.157, -3.28, 13.199], [-1.893, -3.995, 13.207], [-3.4, 2.425, 13.163], [-3.664, -5.402, 13.181], [-5.159, 0.99, 13.208], [-2.904, 0.281, 13.197], [-0.645, -0.428, 13.186], [-4.658, -1.159, 13.195], [-2.389, -1.861, 13.214], [-2.359, -5.25, 14.987], [-5.128, -2.4, 14.986], [-2.86, -3.112, 14.985], [-4.367, 3.296, 14.973], [-4.622, -4.534, 14.972], [-1.094, -1.688, 14.978], [-3.864, 1.163, 14.981], [-1.6, 0.451, 14.977], [-5.629, -0.264, 14.991], [-3.362, -0.974, 14.985], [-6.422, -2.574, 16.773], [-4.159, -3.283, 16.77], [-1.892, -3.998, 16.769], [-3.399, 2.411, 16.762], [-3.653, -5.421, 16.763], [-5.165, 0.987, 16.764], [-2.898, 0.275, 16.758], [-0.628, -0.435, 16.754], [-4.663, -1.146, 16.77], [-2.396, -1.858, 16.764], [-2.343, -5.268, 18.568], [-5.127, -2.402, 18.579], [-2.849, -3.115, 18.548], [-4.355, 3.288, 18.544], [-4.61, -4.542, 18.541], [-1.1, -1.688, 18.523], [-3.878, 1.163, 18.548], [-1.604, 0.44, 18.542], [-5.634, -0.256, 18.554], [-3.377, -0.976, 18.55]]}, "structure_relaxed_in_r2scan": {"lattice_angstrom": [[-5.035, 3.561, 0.0], [-2.518, -7.121, 0.0], [-1.139, 1.325, 31.749]], "species": ["Be", "Be", "Be", "Be", "Be", "Be", "Be", "Be", "Be", "Be", "Be", "Be", "Be", "Be", "Be", "Be", "Be", "C", "C", "C", "C", "C", "C", "C", "C", "C", "C", "C", "C", "C", "C", "C", "C", "C", "C", "C", "C", "C", "C", "C", "C", "C", "C", "C", "C", "C", "C", "C", "C", "C", "C", "C", "C", "C", "C", "C", "C", "C", "C", "C", "C", "C", "C", "C", "C", "C", "C", "C", "C", "C", "C", "C", "C", "C", "C", "C", "C", "C", "C", "C", "C", "C", "C", "C", "C", "C", "C", "C", "C", "C", "C", "C", "C", "C", "C", "C", "C", "C", "C", "C", "C", "C", "C", "C", "C", "C", "C", "C", "C", "C", "C", "C", "C", "C", "C", "C", "C", "C", "C", "C", "C", "C", "C", "C", "C", "C", "C", "C", "C", "C", "C", "C", "C", "C", "C", "C", "C", "C", "C", "C", "C", "C", "C", "C", "C", "C", "C", "C", "C", "C", "C", "C", "C", "C", "C", "C", "C", "Be", "Be", "Be", "Be", "Be", "Be", "Be", "Be", "Be", "Be", "Be", "Be", "Be", "Be", "Be", "Be", "Be", "Be", "Be", "Be", "Be", "Be", "Be", "Be", "Be", "Be", "Be", "Be", "Be", "Be", "Be", "Be", "Be", "Be", "Be", "Be", "Be", "Be", "Be", "Be", "Be", "Be", "Be", "Be", "Be", "Be", "Be", "Be", "Be", "Be", "Be", "Be", "Be", "Be", "Be", "Be", "Be"], "cartesian_positions_angstrom": [[-1.819, -0.945, -11.43], [-4.525, 1.888, -11.436], [-2.527, -6.683, -11.42], [-5.826, -1.689, -11.383], [-3.016, -4.528, -11.385], [-4.084, -0.236, -11.415], [-1.296, -3.068, -11.42], [-2.234, 1.167, -11.406], [-3.575, -2.362, -11.334], [-5.284, -3.846, -11.33], [-5.119, 0.834, -9.588], [-1.18, 0.045, -9.581], [-1.889, -4.89, -9.43], [-4.766, -1.572, -9.344], [-4.048, -4.667, -9.335], [-2.436, -1.717, -9.309], [-3.857, 2.593, -9.304], [-2.509, 0.008, -8.219], [-3.791, 0.883, -8.221], [-6.285, -2.598, -8.188], [-5.056, -3.556, -8.203], [-3.768, -2.681, -8.197], [-2.53, -3.63, -8.189], [-2.498, -7.058, -8.206], [-1.274, -2.738, -8.198], [-3.793, -6.178, -8.159], [-5.017, -0.058, -8.165], [-5.042, 2.677, -6.96], [-2.511, -0.893, -6.944], [-1.258, -1.788, -6.952], [-3.785, 1.788, -6.945], [-5.047, -4.44, -6.92], [-3.765, -1.79, -6.92], [-5.024, -0.906, -6.908], [-3.786, -5.324, -6.904], [-6.286, -1.776, -6.901], [-2.523, -4.454, -6.9], [-1.25, -2.666, -5.67], [-3.771, 0.895, -5.677], [-2.518, -0.005, -5.672], [-0.002, -0.009, -5.678], [-5.024, 0.004, -5.668], [-1.262, 0.882, -5.666], [-2.508, -3.556, -5.655], [-5.035, -3.558, -5.662], [-3.768, -2.674, -5.661], [-6.298, -2.678, -5.66], [-3.775, 1.779, -4.409], [-1.256, -1.774, -4.408], [-2.518, -0.89, -4.406], [-5.032, 2.669, -4.411], [-2.517, -4.453, -4.402], [-5.036, -4.453, -4.406], [-3.776, -1.777, -4.407], [-5.036, -0.886, -4.405], [-3.777, -5.345, -4.406], [-6.293, -1.782, -4.405], [-2.518, 0.0, -3.147], [-3.777, -2.67, -3.147], [-5.036, -3.561, -3.147], [-3.777, 0.89, -3.147], [0.0, 0.0, -3.147], [-1.259, -2.67, -3.147], [-2.518, -3.561, -3.147], [-1.259, 0.89, -3.147], [-5.036, 0.0, -3.147], [-6.294, -2.67, -3.147], [-3.777, -5.341, -1.888], [-2.518, -0.89, -1.888], [-3.777, -1.78, -1.888], [-5.036, -4.451, -1.888], [-6.294, -1.78, -1.888], [-5.036, 2.67, -1.888], [-1.259, -1.78, -1.888], [-2.518, -4.451, -1.888], [-3.777, 1.78, -1.888], [-5.036, -0.89, -1.888], [-2.518, -3.561, -0.629], [-1.259, 0.89, -0.629], [-2.518, 0.0, -0.629], [-3.777, -2.67, -0.629], [-5.036, 0.0, -0.629], [-6.294, -2.67, -0.629], [0.0, 0.0, -0.629], [-1.259, -2.67, -0.629], [-5.036, -3.561, -0.629], [-3.777, 0.89, -0.629], [-1.259, -1.78, 0.629], [-2.518, -4.451, 0.629], [-3.777, -5.341, 0.629], [-2.518, -0.89, 0.629], [-3.777, 1.78, 0.629], [-5.036, -0.89, 0.629], [-6.294, -1.78, 0.629], [-5.036, 2.67, 0.629], [-3.777, -1.78, 0.629], [-5.036, -4.451, 0.629], [0.0, 0.0, 1.888], [-1.259, -2.67, 1.888], [-2.518, -3.561, 1.888], [-1.259, 0.89, 1.888], [-5.036, -3.561, 1.888], [-3.777, 0.89, 1.888], [-5.036, 0.0, 1.888], [-6.294, -2.67, 1.888], [-2.518, 0.0, 1.888], [-3.777, -2.67, 1.888], [-6.294, -1.78, 3.147], [-5.036, 2.67, 3.147], [-1.259, -1.78, 3.147], [-2.518, -4.451, 3.147], [-3.777, -1.78, 3.147], [-5.036, -4.451, 3.147], [-3.777, 1.78, 3.147], [-5.036, -0.89, 3.147], [-3.777, -5.341, 3.147], [-2.518, -0.89, 3.147], [-5.03, -3.559, 4.404], [-3.776, 0.883, 4.406], [-2.514, -0.005, 4.407], [-2.515, -7.125, 4.406], [-1.255, 0.89, 4.405], [-3.772, -2.67, 4.41], [-6.291, -2.67, 4.403], [-2.514, -3.56, 4.41], [-5.036, -0.002, 4.412], [-1.258, -2.674, 4.408], [-5.031, -4.458, 5.656], [-3.767, -5.336, 5.66], [-5.034, 2.66, 5.661], [-2.517, -0.904, 5.666], [-6.284, -1.779, 5.666], [-3.776, 1.776, 5.662], [-2.507, -4.446, 5.673], [-3.776, -1.785, 5.677], [-1.255, -1.792, 5.676], [-5.03, -0.89, 5.677], [-6.277, -2.69, 6.904], [-1.256, 0.882, 6.903], [-7.536, -3.561, 6.902], [-5.018, -3.577, 6.911], [-2.519, 0.008, 6.906], [-3.779, 0.895, 6.926], [-3.769, -2.673, 6.942], [-2.514, -3.565, 6.953], [-5.036, 0.0, 6.948], [-1.254, -2.666, 6.962], [-6.276, -1.839, 8.164], [-2.536, -4.512, 8.187], [-2.525, -0.844, 8.168], [-1.226, -1.716, 8.206], [-3.78, -5.408, 8.185], [-5.017, -4.461, 8.194], [-5.01, 2.738, 8.197], [-3.781, 1.781, 8.202], [-3.765, -1.778, 8.229], [-5.049, -0.901, 8.229], [-3.738, -3.453, 9.27], [-6.032, -3.365, 9.316], [-2.758, 0.647, 9.346], [-5.101, 0.803, 9.343], [-3.102, -6.65, 9.43], [-6.429, -0.918, 9.586], [-2.394, -1.758, 9.588], [-4.679, -4.454, 11.326], [-2.882, -3.081, 11.404], [-2.379, -5.208, 11.436], [-1.648, 0.512, 11.393], [-4.44, 3.355, 11.38], [-5.193, -2.345, 11.388], [-3.882, 1.21, 11.357], [-1.112, -1.662, 11.413], [-5.604, -0.226, 11.447], [-3.375, -0.939, 11.449], [-6.462, -2.497, 13.209], [-4.201, -3.204, 13.202], [-1.915, -3.922, 13.219], [-3.425, 2.495, 13.18], [-3.701, -5.321, 13.19], [-5.191, 1.056, 13.216], [-2.933, 0.342, 13.205], [-0.669, -0.357, 13.201], [-4.688, -1.086, 13.214], [-2.414, -1.79, 13.232], [-2.382, -5.198, 14.989], [-5.155, -2.342, 14.987], [-2.888, -3.06, 14.989], [-4.388, 3.35, 14.98], [-4.651, -4.48, 14.977], [-1.119, -1.634, 14.99], [-3.888, 1.222, 14.983], [-1.628, 0.503, 14.982], [-5.65, -0.207, 14.993], [-3.394, -0.918, 14.991], [-6.45, -2.5, 16.771], [-4.191, -3.208, 16.77], [-1.914, -3.92, 16.771], [-3.425, 2.486, 16.762], [-3.68, -5.342, 16.761], [-5.186, 1.062, 16.764], [-2.928, 0.352, 16.764], [-0.656, -0.357, 16.762], [-4.693, -1.077, 16.772], [-2.426, -1.781, 16.764], [-2.363, -5.213, 18.561], [-5.156, -2.342, 18.568], [-2.868, -3.05, 18.546], [-4.368, 3.346, 18.543], [-4.63, -4.487, 18.54], [-1.125, -1.629, 18.517], [-3.9, 1.227, 18.542], [-1.63, 0.499, 18.54], [-5.65, -0.19, 18.551], [-3.4, -0.909, 18.543]]}}, {"contact_face": "(0001)", "contact_strains_percent": [5.2, -4.1], "area_angstrom2": 44.8, "formula": "C160Be84", "electron_barrier_eV": 4.42, "hole_barrier_eV": 0.88, "interface_energy_J_per_m2": 3.54, "k_mesh": [6, 4, 1], "largest_force_eV_per_angstrom": 0.333, "relaxation_settled": true, "thickest_mixed_layer_angstrom": 0.0, "contact_atoms": 84, "contact_atoms_over_3.6_angstrom_from_the_semiconductors": 50, "structure_from_the_learned_potential": {"lattice_angstrom": [[2.518, 3.561, 0.0], [-7.553, 7.121, 0.0], [-0.77, 2.481, 36.037]], "species": ["Be", "Be", "Be", "Be", "Be", "Be", "Be", "Be", "Be", "Be", "Be", "Be", "Be", "Be", "Be", "Be", "Be", "C", "C", "C", "C", "C", "C", "C", "C", "C", "C", "C", "C", "C", "C", "C", "C", "C", "C", "C", "C", "C", "C", "C", "C", "C", "C", "C", "C", "C", "C", "C", "C", "C", "C", "C", "C", "C", "C", "C", "C", "C", "C", "C", "C", "C", "C", "C", "C", "C", "C", "C", "C", "C", "C", "C", "C", "C", "C", "C", "C", "C", "C", "C", "C", "C", "C", "C", "C", "C", "C", "C", "C", "C", "C", "C", "C", "C", "C", "C", "C", "C", "C", "C", "C", "C", "C", "C", "C", "C", "C", "C", "C", "C", "C", "C", "C", "C", "C", "C", "C", "C", "C", "C", "C", "C", "C", "C", "C", "C", "C", "C", "C", "C", "C", "C", "C", "C", "C", "C", "C", "C", "C", "C", "C", "C", "C", "C", "C", "C", "C", "C", "C", "C", "C", "C", "C", "C", "C", "C", "C", "C", "C", "C", "C", "C", "C", "C", "C", "C", "C", "C", "C", "C", "C", "C", "C", "C", "C", "C", "C", "Be", "Be", "Be", "Be", "Be", "Be", "Be", "Be", "Be", "Be", "Be", "Be", "Be", "Be", "Be", "Be", "Be", "Be", "Be", "Be", "Be", "Be", "Be", "Be", "Be", "Be", "Be", "Be", "Be", "Be", "Be", "Be", "Be", "Be", "Be", "Be", "Be", "Be", "Be", "Be", "Be", "Be", "Be", "Be", "Be", "Be", "Be", "Be", "Be", "Be", "Be", "Be", "Be", "Be", "Be", "Be", "Be", "Be", "Be", "Be", "Be", "Be", "Be", "Be", "Be", "Be", "Be"], "cartesian_positions_angstrom": [[-0.703, 6.356, -12.745], [-1.93, 4.551, -12.731], [-4.148, 4.876, -12.686], [-1.007, 2.342, -12.653], [0.025, 0.176, -12.643], [-2.926, 6.679, -12.667], [-5.242, 7.008, -12.624], [0.288, 4.095, -12.641], [-3.912, 8.723, -12.623], [1.318, 1.92, -12.561], [-2.754, 5.352, -10.908], [0.06, 5.405, -10.901], [-4.668, 7.828, -10.611], [-1.172, 3.627, -10.63], [-2.403, 7.829, -10.614], [-6.607, 7.341, -10.61], [1.219, 3.621, -10.588], [-1.247, 5.347, -9.495], [-3.766, 8.921, -9.464], [-5.052, 6.305, -9.476], [-2.505, 6.281, -9.475], [-6.294, 8.862, -9.483], [-3.81, 5.396, -9.474], [-5.052, 9.796, -9.462], [-0.006, 2.622, -9.473], [-1.262, 1.728, -9.438], [-2.477, 2.659, -9.423], [-2.517, 3.586, -8.218], [-3.782, 4.48, -8.207], [-1.252, 4.447, -8.207], [-2.518, 7.146, -8.199], [-0.001, 3.539, -8.187], [1.262, 4.414, -8.171], [-3.777, 8.034, -8.173], [-5.04, 7.146, -8.174], [-5.038, 10.666, -8.165], [-6.301, 8.012, -8.167], [-1.247, 5.358, -6.949], [-2.509, 6.242, -6.934], [-2.512, 2.686, -6.932], [-1.262, 1.779, -6.93], [-3.772, 5.363, -6.935], [-0.005, 2.667, -6.919], [-5.035, 6.244, -6.919], [1.254, 1.784, -6.916], [-5.037, 9.788, -6.912], [-3.773, 8.912, -6.916], [-1.258, 4.458, -5.683], [-2.52, 3.571, -5.666], [-3.776, 4.46, -5.678], [-2.514, 7.129, -5.667], [1.254, 4.454, -5.666], [-0.002, 3.566, -5.664], [-6.296, 8.015, -5.664], [2.517, 3.565, -5.657], [-3.771, 8.02, -5.66], [-5.033, 7.132, -5.656], [-1.263, 5.343, -4.41], [-2.521, 2.671, -4.408], [-6.295, 8.905, -4.405], [-2.519, 6.232, -4.411], [-3.776, 8.907, -4.398], [-5.037, 9.794, -4.402], [-1.261, 1.786, -4.407], [-5.035, 6.234, -4.404], [-0.002, 2.674, -4.409], [-3.779, 5.343, -4.411], [-5.036, 7.121, -3.147], [-3.777, 8.011, -3.147], [-2.518, 3.561, -3.147], [-1.259, 4.451, -3.147], [-2.518, 7.121, -3.147], [-3.777, 4.451, -3.147], [-5.036, 10.682, -3.147], [-6.294, 8.011, -3.147], [0.0, 3.561, -3.147], [1.259, 4.451, -3.147], [-3.777, 8.902, -1.888], [-5.036, 6.231, -1.888], [-1.259, 5.341, -1.888], [-2.518, 2.67, -1.888], [-3.777, 5.341, -1.888], [-2.518, 6.231, -1.888], [1.259, 1.78, -1.888], [-5.036, 9.792, -1.888], [-1.259, 1.78, -1.888], [0.0, 2.67, -1.888], [-5.036, 7.121, -0.629], [-3.777, 8.011, -0.629], [-2.518, 3.561, -0.629], [-1.259, 4.451, -0.629], [-2.518, 7.121, -0.629], [-3.777, 4.451, -0.629], [-7.553, 7.121, -0.629], [-6.294, 8.011, -0.629], [0.0, 3.561, -0.629], [1.259, 4.451, -0.629], [-3.777, 8.902, 0.629], [-5.036, 6.231, 0.629], [-1.259, 5.341, 0.629], [-2.518, 2.67, 0.629], [-3.777, 5.341, 0.629], [-2.518, 6.231, 0.629], [1.259, 1.78, 0.629], [-5.036, 9.792, 0.629], [-1.259, 1.78, 0.629], [0.0, 2.67, 0.629], [-5.036, 7.121, 1.888], [-3.777, 8.011, 1.888], [-2.518, 3.561, 1.888], [-1.259, 4.451, 1.888], [-2.518, 7.121, 1.888], [-3.777, 4.451, 1.888], [-5.036, 10.682, 1.888], [-6.294, 8.011, 1.888], [0.0, 3.561, 1.888], [1.259, 4.451, 1.888], [-3.777, 8.902, 3.147], [-5.036, 6.231, 3.147], [-1.259, 5.341, 3.147], [-2.518, 2.67, 3.147], [-3.777, 5.341, 3.147], [-2.518, 6.231, 3.147], [-6.294, 8.902, 3.147], [-5.036, 9.792, 3.147], [-1.259, 1.78, 3.147], [0.0, 2.67, 3.147], [-3.778, 8.008, 4.404], [-5.038, 7.12, 4.402], [-2.514, 7.125, 4.402], [-0.005, 0.001, 4.407], [1.26, 4.455, 4.411], [-6.298, 8.008, 4.404], [-3.775, 4.453, 4.404], [-2.516, 3.564, 4.407], [-1.257, 4.451, 4.41], [0.002, 3.566, 4.41], [-3.779, 8.901, 5.658], [-3.772, 5.343, 5.662], [-5.037, 6.229, 5.659], [-2.513, 6.236, 5.661], [1.257, 1.777, 5.663], [-5.039, 9.79, 5.665], [-1.258, 1.785, 5.676], [-2.514, 2.678, 5.674], [-1.255, 5.346, 5.668], [0.003, 2.671, 5.672], [-3.776, 8.007, 6.911], [-3.774, 4.455, 6.921], [-5.036, 7.116, 6.92], [-6.297, 8.0, 6.918], [-2.515, 7.126, 6.918], [2.511, 3.555, 6.927], [-2.515, 3.567, 6.94], [1.256, 4.454, 6.939], [-1.257, 4.456, 6.933], [0.002, 3.563, 6.945], [-5.038, 6.223, 8.169], [-3.777, 8.883, 8.167], [-5.035, 9.747, 8.168], [-3.784, 5.354, 8.174], [-2.522, 6.246, 8.179], [-6.296, 8.872, 8.186], [-1.258, 5.36, 8.198], [0.012, 2.66, 8.207], [-2.521, 2.691, 8.214], [-1.255, 1.803, 8.218], [1.301, 4.437, 9.422], [-5.04, 10.625, 9.435], [-3.788, 8.01, 9.461], [-2.508, 7.134, 9.474], [-1.247, 4.491, 9.472], [-6.3, 7.958, 9.469], [-3.796, 4.521, 9.476], [-2.555, 3.612, 9.475], [-5.034, 7.081, 9.479], [0.015, 3.564, 9.493], [-5.073, 8.951, 10.585], [-1.138, 6.036, 10.613], [-5.347, 5.562, 10.606], [-3.396, 6.028, 10.618], [0.089, 1.842, 10.631], [1.321, 3.617, 10.895], [-1.5, 3.564, 10.908], [-4.992, 7.265, 12.566], [-2.669, 6.945, 12.621], [-4.0, 5.23, 12.622], [1.534, 2.309, 12.636], [-1.689, 4.902, 12.66], [-3.766, 9.081, 12.64], [0.238, 0.559, 12.656], [-2.904, 3.094, 12.684], [-0.687, 2.763, 12.733], [0.535, 4.572, 12.738], [-1.93, 2.253, 14.48], [-0.684, 4.042, 14.496], [-2.946, 4.406, 14.44], [-1.674, 6.169, 14.464], [-3.951, 6.517, 14.428], [-6.233, 6.857, 14.405], [-2.694, 8.298, 14.424], [-4.969, 8.63, 14.439], [0.316, 1.861, 14.456], [1.565, 3.651, 14.473], [-2.964, 3.071, 16.245], [-1.707, 4.851, 16.247], [-3.978, 5.2, 16.226], [-2.721, 6.983, 16.224], [-4.986, 7.328, 16.217], [0.309, 0.561, 16.241], [-3.728, 9.11, 16.224], [1.566, 2.343, 16.237], [-0.692, 2.708, 16.253], [0.566, 4.491, 16.255], [-1.944, 2.236, 18.029], [-0.685, 4.015, 18.035], [-2.951, 4.375, 18.014], [-1.693, 6.157, 18.019], [-3.958, 6.515, 18.008], [-6.224, 6.868, 18.008], [-2.7, 8.295, 18.005], [-4.966, 8.649, 18.015], [0.321, 1.879, 18.028], [1.58, 3.659, 18.027], [-2.963, 3.052, 19.803], [-1.703, 4.83, 19.799], [-3.964, 5.202, 19.782], [-2.704, 6.98, 19.785], [-4.978, 7.34, 19.787], [0.301, 0.567, 19.808], [-3.722, 9.121, 19.786], [1.561, 2.346, 19.808], [-0.704, 2.695, 19.814], [0.555, 4.473, 19.82], [-1.949, 2.211, 21.601], [-0.694, 3.999, 21.635], [-2.966, 4.356, 21.565], [-1.699, 6.128, 21.585], [-3.943, 6.522, 21.556], [-6.206, 6.876, 21.57], [-2.696, 8.311, 21.54], [-4.96, 8.673, 21.595], [0.326, 1.88, 21.614], [1.587, 3.66, 21.609]]}, "structure_relaxed_in_r2scan": {"lattice_angstrom": [[2.518, 3.561, 0.0], [-7.553, 7.121, 0.0], [-0.797, 2.491, 36.094]], "species": ["Be", "Be", "Be", "Be", "Be", "Be", "Be", "Be", "Be", "Be", "Be", "Be", "Be", "Be", "Be", "Be", "Be", "C", "C", "C", "C", "C", "C", "C", "C", "C", "C", "C", "C", "C", "C", "C", "C", "C", "C", "C", "C", "C", "C", "C", "C", "C", "C", "C", "C", "C", "C", "C", "C", "C", "C", "C", "C", "C", "C", "C", "C", "C", "C", "C", "C", "C", "C", "C", "C", "C", "C", "C", "C", "C", "C", "C", "C", "C", "C", "C", "C", "C", "C", "C", "C", "C", "C", "C", "C", "C", "C", "C", "C", "C", "C", "C", "C", "C", "C", "C", "C", "C", "C", "C", "C", "C", "C", "C", "C", "C", "C", "C", "C", "C", "C", "C", "C", "C", "C", "C", "C", "C", "C", "C", "C", "C", "C", "C", "C", "C", "C", "C", "C", "C", "C", "C", "C", "C", "C", "C", "C", "C", "C", "C", "C", "C", "C", "C", "C", "C", "C", "C", "C", "C", "C", "C", "C", "C", "C", "C", "C", "C", "C", "C", "C", "C", "C", "C", "C", "C", "C", "C", "C", "C", "C", "C", "C", "C", "C", "C", "C", "Be", "Be", "Be", "Be", "Be", "Be", "Be", "Be", "Be", "Be", "Be", "Be", "Be", "Be", "Be", "Be", "Be", "Be", "Be", "Be", "Be", "Be", "Be", "Be", "Be", "Be", "Be", "Be", "Be", "Be", "Be", "Be", "Be", "Be", "Be", "Be", "Be", "Be", "Be", "Be", "Be", "Be", "Be", "Be", "Be", "Be", "Be", "Be", "Be", "Be", "Be", "Be", "Be", "Be", "Be", "Be", "Be", "Be", "Be", "Be", "Be", "Be", "Be", "Be", "Be", "Be", "Be"], "cartesian_positions_angstrom": [[-0.606, 6.328, -12.747], [-1.852, 4.53, -12.711], [-4.082, 4.851, -12.68], [-0.924, 2.324, -12.645], [0.084, 0.138, -12.632], [-2.848, 6.656, -12.656], [-5.183, 6.966, -12.595], [0.358, 4.077, -12.63], [-3.854, 8.685, -12.599], [1.385, 1.878, -12.522], [-2.76, 5.35, -10.899], [0.082, 5.395, -10.894], [-4.614, 7.8, -10.61], [-1.147, 3.611, -10.62], [-2.343, 7.801, -10.622], [-6.571, 7.34, -10.575], [1.232, 3.59, -10.56], [-1.256, 5.343, -9.465], [-3.769, 8.918, -9.465], [-5.054, 6.301, -9.464], [-2.505, 6.263, -9.46], [-6.298, 8.859, -9.478], [-3.816, 5.393, -9.466], [-5.053, 9.799, -9.447], [-0.025, 2.614, -9.464], [-1.278, 1.719, -9.425], [-2.489, 2.648, -9.416], [-2.526, 3.576, -8.208], [-3.785, 4.476, -8.206], [-1.26, 4.438, -8.199], [-2.515, 7.144, -8.191], [-0.008, 3.524, -8.187], [1.254, 4.412, -8.168], [-3.776, 8.028, -8.178], [-5.043, 7.142, -8.176], [-5.038, 10.66, -8.16], [-6.302, 8.013, -8.168], [-1.258, 5.349, -6.939], [-2.517, 6.237, -6.934], [-2.523, 2.679, -6.93], [-1.272, 1.775, -6.919], [-3.777, 5.352, -6.929], [-0.012, 2.658, -6.924], [-5.033, 6.246, -6.921], [1.249, 1.778, -6.915], [-5.039, 9.781, -6.908], [-3.77, 8.912, -6.922], [-1.254, 4.455, -5.671], [-2.512, 3.571, -5.67], [-3.774, 4.453, -5.669], [-2.52, 7.131, -5.672], [1.253, 4.45, -5.66], [-0.003, 3.555, -5.667], [-6.3, 8.009, -5.658], [2.513, 3.56, -5.661], [-3.777, 8.019, -5.666], [-5.034, 7.13, -5.659], [-1.262, 5.344, -4.408], [-2.519, 2.671, -4.411], [-6.291, 8.903, -4.404], [-2.517, 6.236, -4.411], [-3.774, 8.902, -4.405], [-5.033, 9.795, -4.405], [-1.26, 1.781, -4.403], [-5.033, 6.234, -4.406], [-0.001, 2.67, -4.404], [-3.775, 5.342, -4.408], [-5.036, 7.121, -3.147], [-3.777, 8.011, -3.147], [-2.518, 3.561, -3.147], [-1.259, 4.451, -3.147], [-2.518, 7.121, -3.147], [-3.777, 4.451, -3.147], [-5.036, 10.682, -3.147], [-6.294, 8.011, -3.147], [0.0, 3.561, -3.147], [1.259, 4.451, -3.147], [-3.777, 8.902, -1.888], [-5.036, 6.231, -1.888], [-1.259, 5.341, -1.888], [-2.518, 2.67, -1.888], [-3.777, 5.341, -1.888], [-2.518, 6.231, -1.888], [1.259, 1.78, -1.888], [-5.036, 9.792, -1.888], [-1.259, 1.78, -1.888], [0.0, 2.67, -1.888], [-5.036, 7.121, -0.629], [-3.777, 8.011, -0.629], [-2.518, 3.561, -0.629], [-1.259, 4.451, -0.629], [-2.518, 7.121, -0.629], [-3.777, 4.451, -0.629], [-7.553, 7.121, -0.629], [-6.294, 8.011, -0.629], [0.0, 3.561, -0.629], [1.259, 4.451, -0.629], [-3.777, 8.902, 0.629], [-5.036, 6.231, 0.629], [-1.259, 5.341, 0.629], [-2.518, 2.67, 0.629], [-3.777, 5.341, 0.629], [-2.518, 6.231, 0.629], [1.259, 1.78, 0.629], [-5.036, 9.792, 0.629], [-1.259, 1.78, 0.629], [0.0, 2.67, 0.629], [-5.036, 7.121, 1.888], [-3.777, 8.011, 1.888], [-2.518, 3.561, 1.888], [-1.259, 4.451, 1.888], [-2.518, 7.121, 1.888], [-3.777, 4.451, 1.888], [-5.036, 10.682, 1.888], [-6.294, 8.011, 1.888], [0.0, 3.561, 1.888], [1.259, 4.451, 1.888], [-3.777, 8.902, 3.147], [-5.036, 6.231, 3.147], [-1.259, 5.341, 3.147], [-2.518, 2.67, 3.147], [-3.777, 5.341, 3.147], [-2.518, 6.231, 3.147], [-6.294, 8.902, 3.147], [-5.036, 9.792, 3.147], [-1.259, 1.78, 3.147], [0.0, 2.67, 3.147], [-3.781, 8.011, 4.404], [-5.039, 7.12, 4.401], [-2.517, 7.126, 4.399], [-0.005, 0.004, 4.404], [1.255, 4.456, 4.41], [-6.298, 8.013, 4.407], [-3.773, 4.45, 4.403], [-2.512, 3.564, 4.407], [-1.255, 4.458, 4.414], [-0.002, 3.563, 4.408], [-3.781, 8.903, 5.658], [-3.775, 5.348, 5.656], [-5.04, 6.235, 5.661], [-2.519, 6.242, 5.661], [1.256, 1.782, 5.664], [-5.04, 9.793, 5.658], [-1.261, 1.794, 5.67], [-2.522, 2.678, 5.669], [-1.263, 5.348, 5.676], [0.003, 2.676, 5.671], [-3.78, 8.006, 6.908], [-3.776, 4.466, 6.919], [-5.048, 7.125, 6.919], [-6.311, 8.006, 6.919], [-2.514, 7.133, 6.918], [2.506, 3.551, 6.92], [-2.522, 3.572, 6.929], [1.257, 4.461, 6.932], [-1.259, 4.453, 6.937], [0.003, 3.568, 6.94], [-5.044, 6.233, 8.167], [-3.781, 8.884, 8.159], [-5.041, 9.752, 8.169], [-3.786, 5.362, 8.174], [-2.522, 6.253, 8.177], [-6.304, 8.87, 8.184], [-1.261, 5.366, 8.191], [-0.002, 2.66, 8.2], [-2.528, 2.698, 8.207], [-1.268, 1.8, 8.21], [1.291, 4.432, 9.414], [-5.054, 10.621, 9.423], [-3.796, 8.025, 9.445], [-2.511, 7.143, 9.464], [-1.247, 4.486, 9.462], [-6.32, 7.964, 9.465], [-3.795, 4.525, 9.464], [-2.558, 3.616, 9.465], [-5.04, 7.082, 9.475], [0.004, 3.566, 9.465], [-5.068, 8.941, 10.558], [-1.099, 6.029, 10.617], [-5.323, 5.57, 10.578], [-3.368, 6.031, 10.604], [0.105, 1.838, 10.619], [1.335, 3.62, 10.889], [-1.518, 3.577, 10.901], [-4.933, 7.216, 12.512], [-2.618, 6.906, 12.593], [-3.947, 5.186, 12.582], [1.584, 2.297, 12.619], [-1.617, 4.874, 12.654], [-3.722, 9.044, 12.619], [0.304, 0.541, 12.638], [-2.853, 3.07, 12.671], [-0.629, 2.741, 12.708], [0.616, 4.539, 12.742], [-1.897, 2.23, 14.486], [-0.639, 4.009, 14.492], [-2.903, 4.374, 14.438], [-1.641, 6.147, 14.466], [-3.913, 6.483, 14.417], [-6.187, 6.818, 14.402], [-2.658, 8.267, 14.416], [-4.928, 8.6, 14.428], [0.353, 1.829, 14.458], [1.616, 3.616, 14.474], [-2.93, 3.056, 16.257], [-1.669, 4.831, 16.254], [-3.937, 5.184, 16.227], [-2.683, 6.966, 16.233], [-4.946, 7.311, 16.219], [0.346, 0.539, 16.247], [-3.687, 9.095, 16.236], [1.607, 2.322, 16.246], [-0.656, 2.692, 16.261], [0.605, 4.47, 16.269], [-1.909, 2.209, 18.049], [-0.65, 3.987, 18.059], [-2.917, 4.346, 18.034], [-1.659, 6.126, 18.045], [-3.924, 6.485, 18.028], [-6.191, 6.84, 18.027], [-2.665, 8.265, 18.026], [-4.931, 8.621, 18.038], [0.354, 1.85, 18.047], [1.613, 3.631, 18.051], [-2.927, 3.035, 19.84], [-1.669, 4.814, 19.838], [-3.929, 5.183, 19.817], [-2.672, 6.964, 19.822], [-4.945, 7.327, 19.819], [0.334, 0.555, 19.846], [-3.686, 9.106, 19.828], [1.597, 2.334, 19.847], [-0.667, 2.684, 19.846], [0.59, 4.462, 19.862], [-1.913, 2.188, 21.653], [-0.656, 3.969, 21.683], [-2.922, 4.331, 21.61], [-1.666, 6.102, 21.63], [-3.914, 6.504, 21.597], [-6.178, 6.858, 21.617], [-2.657, 8.285, 21.594], [-4.924, 8.649, 21.645], [0.356, 1.856, 21.662], [1.618, 3.632, 21.665]]}}, {"contact_face": "(10-11)", "contact_strains_percent": [3.9, -6.3], "area_angstrom2": 35.9, "formula": "C128Be60", "electron_barrier_eV": 3.76, "hole_barrier_eV": 1.54, "interface_energy_J_per_m2": 3.53, "k_mesh": [6, 4, 1], "largest_force_eV_per_angstrom": 0.328, "relaxation_settled": true, "thickest_mixed_layer_angstrom": 0.0, "contact_atoms": 60, "contact_atoms_over_3.6_angstrom_from_the_semiconductors": 32, "structure_from_the_learned_potential": {"lattice_angstrom": [[5.035, 0.0, 0.0], [0.0, 7.121, 0.0], [-0.473, 0.521, 33.986]], "species": ["Be", "Be", "Be", "Be", "Be", "Be", "Be", "Be", "Be", "Be", "Be", "Be", "Be", "Be", "C", "C", "C", "C", "C", "C", "C", "C", "C", "C", "C", "C", "C", "C", "C", "C", "C", "C", "C", "C", "C", "C", "C", "C", "C", "C", "C", "C", "C", "C", "C", "C", "C", "C", "C", "C", "C", "C", "C", "C", "C", "C", "C", "C", "C", "C", "C", "C", "C", "C", "C", "C", "C", "C", "C", "C", "C", "C", "C", "C", "C", "C", "C", "C", "C", "C", "C", "C", "C", "C", "C", "C", "C", "C", "C", "C", "C", "C", "C", "C", "C", "C", "C", "C", "C", "C", "C", "C", "C", "C", "C", "C", "C", "C", "C", "C", "C", "C", "C", "C", "C", "C", "C", "C", "C", "C", "C", "C", "C", "C", "C", "C", "C", "C", "C", "C", "C", "C", "C", "C", "C", "C", "C", "C", "C", "C", "C", "C", "Be", "Be", "Be", "Be", "Be", "Be", "Be", "Be", "Be", "Be", "Be", "Be", "Be", "Be", "Be", "Be", "Be", "Be", "Be", "Be", "Be", "Be", "Be", "Be", "Be", "Be", "Be", "Be", "Be", "Be", "Be", "Be", "Be", "Be", "Be", "Be", "Be", "Be", "Be", "Be", "Be", "Be", "Be", "Be", "Be", "Be"], "cartesian_positions_angstrom": [[3.959, 1.601, -12.797], [0.178, 3.359, -12.751], [2.725, 6.922, -12.708], [1.448, 5.111, -12.679], [2.399, 3.174, -12.626], [1.157, 1.365, -12.622], [4.896, 6.727, -12.569], [3.666, 4.928, -12.494], [0.011, 1.983, -10.941], [2.54, 1.894, -10.934], [3.768, 7.116, -10.647], [1.266, 0.06, -10.649], [2.506, 4.227, -10.614], [5.034, 4.269, -10.592], [2.51, 6.213, -9.494], [1.255, 5.298, -9.495], [5.036, 6.22, -9.491], [3.774, 5.301, -9.496], [3.766, 1.796, -9.465], [1.255, 1.791, -9.451], [2.508, 2.701, -9.425], [5.029, 2.696, -9.419], [1.256, 0.864, -8.201], [3.775, 0.867, -8.208], [2.515, 7.097, -8.197], [5.034, 7.098, -8.195], [3.776, 4.457, -8.177], [5.034, 3.568, -8.171], [2.516, 3.57, -8.171], [1.256, 4.456, -8.178], [1.259, 1.773, -6.933], [3.775, 1.772, -6.933], [5.035, 2.662, -6.919], [2.517, 2.667, -6.914], [5.034, 6.228, -6.915], [3.776, 5.339, -6.922], [2.518, 6.226, -6.919], [1.258, 5.339, -6.922], [5.032, 3.562, -5.664], [1.259, 0.893, -5.662], [1.254, 4.452, -5.658], [3.779, 4.458, -5.657], [2.52, 3.57, -5.659], [5.034, 0.01, -5.664], [2.517, 0.006, -5.666], [3.774, 0.893, -5.661], [5.033, 2.673, -4.406], [2.515, 6.235, -4.406], [3.776, 5.345, -4.4], [2.516, 2.674, -4.406], [1.257, 5.342, -4.401], [1.258, 1.783, -4.401], [5.036, 6.236, -4.407], [3.774, 1.783, -4.402], [0.0, 0.0, -3.147], [3.777, 4.451, -3.147], [0.0, 3.561, -3.147], [3.777, 0.89, -3.147], [2.518, 0.0, -3.147], [1.259, 4.451, -3.147], [2.518, 3.561, -3.147], [1.259, 0.89, -3.147], [1.259, 1.78, -1.888], [0.0, 6.231, -1.888], [1.259, 5.341, -1.888], [0.0, 2.67, -1.888], [3.777, 1.78, -1.888], [2.518, 6.231, -1.888], [3.777, 5.341, -1.888], [2.518, 2.67, -1.888], [2.518, 3.561, -0.629], [1.259, 0.89, -0.629], [2.518, 0.0, -0.629], [1.259, 4.451, -0.629], [0.0, 3.561, -0.629], [3.777, 0.89, -0.629], [0.0, 0.0, -0.629], [3.777, 4.451, -0.629], [3.777, 5.341, 0.629], [2.518, 2.67, 0.629], [3.777, 1.78, 0.629], [2.518, 6.231, 0.629], [1.259, 5.341, 0.629], [0.0, 2.67, 0.629], [1.259, 1.78, 0.629], [0.0, 6.231, 0.629], [0.0, 0.0, 1.888], [3.777, 4.451, 1.888], [0.0, 3.561, 1.888], [3.777, 0.89, 1.888], [2.518, 0.0, 1.888], [1.259, 4.451, 1.888], [2.518, 3.561, 1.888], [1.259, 0.89, 1.888], [1.259, 1.78, 3.147], [0.0, 6.231, 3.147], [1.259, 5.341, 3.147], [0.0, 2.67, 3.147], [3.777, 1.78, 3.147], [2.518, 6.231, 3.147], [3.777, 5.341, 3.147], [2.518, 2.67, 3.147], [1.259, 4.452, 4.402], [0.001, 3.563, 4.401], [2.516, -0.001, 4.404], [2.519, 3.564, 4.403], [5.036, 0.002, 4.404], [1.259, 0.892, 4.404], [3.775, 0.89, 4.402], [3.778, 4.454, 4.407], [1.26, 5.346, 5.658], [3.774, 1.782, 5.656], [1.258, 1.78, 5.661], [2.519, 6.228, 5.662], [2.515, 2.67, 5.657], [5.035, 2.668, 5.656], [3.778, 5.346, 5.666], [5.037, 6.229, 5.663], [3.778, 0.888, 6.914], [1.259, 4.453, 6.912], [1.26, 0.885, 6.92], [5.036, 3.569, 6.911], [2.516, 3.569, 6.91], [5.037, -0.002, 6.927], [3.774, 4.451, 6.92], [2.519, -0.004, 6.925], [3.776, 1.8, 8.162], [0.003, 2.683, 8.166], [2.518, 2.685, 8.163], [1.261, 1.797, 8.168], [1.258, 5.323, 8.189], [5.036, 6.213, 8.199], [2.516, 6.212, 8.194], [3.777, 5.329, 8.19], [3.774, 0.925, 9.401], [1.257, 0.924, 9.432], [5.036, 0.025, 9.444], [2.515, 0.012, 9.45], [2.517, 3.524, 9.482], [0.002, 3.525, 9.485], [1.261, 4.435, 9.479], [3.775, 4.44, 9.481], [3.759, 2.484, 10.573], [2.517, 5.396, 10.621], [1.242, 2.429, 10.63], [5.021, 5.274, 10.68], [3.806, 0.172, 10.895], [1.208, 0.075, 10.939], [0.111, 3.324, 12.494], [1.364, 5.137, 12.539], [3.892, 1.543, 12.593], [2.643, 6.899, 12.621], [2.322, 3.12, 12.652], [3.571, 4.924, 12.714], [4.826, 6.694, 12.755], [1.071, 1.347, 12.753], [2.587, 1.338, 14.284], [3.842, 3.121, 14.236], [0.072, 4.879, 14.255], [1.329, 6.661, 14.287], [0.961, 2.836, 14.491], [2.219, 4.599, 14.489], [3.489, 6.376, 14.51], [4.742, 1.061, 14.504], [2.508, 2.882, 15.997], [3.764, 4.66, 15.996], [5.026, 6.44, 16.017], [1.249, 1.105, 16.004], [0.879, 4.366, 16.23], [2.136, 6.142, 16.247], [3.393, 0.802, 16.243], [4.652, 2.586, 16.226], [2.417, 4.432, 17.736], [3.676, 6.208, 17.749], [4.942, 0.868, 17.734], [1.163, 2.65, 17.726], [0.788, 5.914, 17.986], [2.047, 0.565, 17.971], [3.312, 2.348, 17.958], [4.566, 4.137, 17.964], [2.332, 5.964, 19.509], [3.597, 0.628, 19.466], [4.856, 2.401, 19.444], [1.061, 4.187, 19.482], [0.711, 0.335, 19.722], [1.971, 2.115, 19.677], [3.231, 3.904, 19.688], [4.478, 5.699, 19.737]]}, "structure_relaxed_in_r2scan": {"lattice_angstrom": [[5.035, 0.0, 0.0], [0.0, 7.121, 0.0], [-0.496, 0.5, 34.027]], "species": ["Be", "Be", "Be", "Be", "Be", "Be", "Be", "Be", "Be", "Be", "Be", "Be", "Be", "Be", "C", "C", "C", "C", "C", "C", "C", "C", "C", "C", "C", "C", "C", "C", "C", "C", "C", "C", "C", "C", "C", "C", "C", "C", "C", "C", "C", "C", "C", "C", "C", "C", "C", "C", "C", "C", "C", "C", "C", "C", "C", "C", "C", "C", "C", "C", "C", "C", "C", "C", "C", "C", "C", "C", "C", "C", "C", "C", "C", "C", "C", "C", "C", "C", "C", "C", "C", "C", "C", "C", "C", "C", "C", "C", "C", "C", "C", "C", "C", "C", "C", "C", "C", "C", "C", "C", "C", "C", "C", "C", "C", "C", "C", "C", "C", "C", "C", "C", "C", "C", "C", "C", "C", "C", "C", "C", "C", "C", "C", "C", "C", "C", "C", "C", "C", "C", "C", "C", "C", "C", "C", "C", "C", "C", "C", "C", "C", "C", "Be", "Be", "Be", "Be", "Be", "Be", "Be", "Be", "Be", "Be", "Be", "Be", "Be", "Be", "Be", "Be", "Be", "Be", "Be", "Be", "Be", "Be", "Be", "Be", "Be", "Be", "Be", "Be", "Be", "Be", "Be", "Be", "Be", "Be", "Be", "Be", "Be", "Be", "Be", "Be", "Be", "Be", "Be", "Be", "Be", "Be"], "cartesian_positions_angstrom": [[3.97, 1.593, -12.805], [0.186, 3.347, -12.747], [2.722, 6.92, -12.683], [1.45, 5.091, -12.648], [2.428, 3.164, -12.612], [1.17, 1.361, -12.624], [4.913, 6.725, -12.552], [3.689, 4.919, -12.468], [0.031, 1.986, -10.96], [2.554, 1.876, -10.924], [3.781, 7.078, -10.66], [1.276, 0.027, -10.654], [2.496, 4.226, -10.601], [5.047, 4.263, -10.582], [2.515, 6.221, -9.473], [1.26, 5.307, -9.474], [5.042, 6.23, -9.475], [3.778, 5.316, -9.479], [3.771, 1.798, -9.442], [1.261, 1.795, -9.435], [2.514, 2.702, -9.418], [5.034, 2.7, -9.423], [1.26, 0.873, -8.196], [3.775, 0.875, -8.199], [2.519, 7.106, -8.194], [5.034, 7.109, -8.191], [3.776, 4.46, -8.176], [5.036, 3.578, -8.172], [2.516, 3.583, -8.17], [1.258, 4.46, -8.172], [1.26, 1.778, -6.929], [3.775, 1.778, -6.931], [5.035, 2.667, -6.924], [2.518, 2.669, -6.924], [5.033, 6.23, -6.923], [3.775, 5.346, -6.922], [2.516, 6.232, -6.924], [1.257, 5.347, -6.921], [5.035, 3.559, -5.663], [1.259, 0.889, -5.668], [1.258, 4.45, -5.665], [3.776, 4.448, -5.664], [2.516, 3.56, -5.662], [5.034, 0.002, -5.67], [2.519, 0.002, -5.668], [3.776, 0.891, -5.669], [5.036, 2.671, -4.404], [2.518, 6.234, -4.408], [3.776, 5.34, -4.406], [2.517, 2.669, -4.405], [1.26, 5.341, -4.406], [1.258, 1.778, -4.408], [5.035, 6.233, -4.408], [3.777, 1.779, -4.409], [0.0, 0.0, -3.147], [3.777, 4.451, -3.147], [0.0, 3.561, -3.147], [3.777, 0.89, -3.147], [2.518, 0.0, -3.147], [1.259, 4.451, -3.147], [2.518, 3.561, -3.147], [1.259, 0.89, -3.147], [1.259, 1.78, -1.888], [0.0, 6.231, -1.888], [1.259, 5.341, -1.888], [0.0, 2.67, -1.888], [3.777, 1.78, -1.888], [2.518, 6.231, -1.888], [3.777, 5.341, -1.888], [2.518, 2.67, -1.888], [2.518, 3.561, -0.629], [1.259, 0.89, -0.629], [2.518, 0.0, -0.629], [1.259, 4.451, -0.629], [0.0, 3.561, -0.629], [3.777, 0.89, -0.629], [0.0, 0.0, -0.629], [3.777, 4.451, -0.629], [3.777, 5.341, 0.629], [2.518, 2.67, 0.629], [3.777, 1.78, 0.629], [2.518, 6.231, 0.629], [1.259, 5.341, 0.629], [0.0, 2.67, 0.629], [1.259, 1.78, 0.629], [0.0, 6.231, 0.629], [0.0, 0.0, 1.888], [3.777, 4.451, 1.888], [0.0, 3.561, 1.888], [3.777, 0.89, 1.888], [2.518, 0.0, 1.888], [1.259, 4.451, 1.888], [2.518, 3.561, 1.888], [1.259, 0.89, 1.888], [1.259, 1.78, 3.147], [0.0, 6.231, 3.147], [1.259, 5.341, 3.147], [0.0, 2.67, 3.147], [3.777, 1.78, 3.147], [2.518, 6.231, 3.147], [3.777, 5.341, 3.147], [2.518, 2.67, 3.147], [1.261, 4.45, 4.407], [0.001, 3.559, 4.406], [2.517, -0.003, 4.408], [2.52, 3.558, 4.406], [5.036, -0.003, 4.408], [1.259, 0.887, 4.405], [3.777, 0.887, 4.403], [3.778, 4.451, 4.405], [1.262, 5.341, 5.665], [3.776, 1.778, 5.659], [1.258, 1.778, 5.662], [2.519, 6.229, 5.669], [2.516, 2.667, 5.663], [5.035, 2.667, 5.664], [3.778, 5.341, 5.665], [5.039, 6.228, 5.668], [3.778, 0.891, 6.923], [1.26, 4.457, 6.924], [1.261, 0.89, 6.928], [5.037, 3.572, 6.915], [2.518, 3.573, 6.914], [5.038, 0.0, 6.926], [3.778, 4.457, 6.926], [2.52, 0.001, 6.924], [3.778, 1.811, 8.161], [0.004, 2.69, 8.17], [2.52, 2.692, 8.168], [1.263, 1.813, 8.166], [1.26, 5.339, 8.191], [5.036, 6.225, 8.203], [2.519, 6.226, 8.194], [3.778, 5.339, 8.192], [3.776, 0.936, 9.407], [1.261, 0.933, 9.424], [5.037, 0.046, 9.425], [2.521, 0.02, 9.441], [2.52, 3.536, 9.472], [0.004, 3.541, 9.472], [1.267, 4.45, 9.466], [3.774, 4.457, 9.472], [3.756, 2.484, 10.577], [2.525, 5.39, 10.633], [1.246, 2.428, 10.614], [5.024, 5.182, 10.717], [3.834, 0.165, 10.902], [1.183, 0.069, 10.932], [0.099, 3.302, 12.462], [1.359, 5.11, 12.531], [3.883, 1.52, 12.586], [2.627, 6.873, 12.62], [2.342, 3.087, 12.639], [3.584, 4.904, 12.695], [4.844, 6.686, 12.764], [1.081, 1.332, 12.742], [2.584, 1.323, 14.288], [3.846, 3.109, 14.248], [0.072, 4.88, 14.273], [1.33, 6.648, 14.31], [0.953, 2.817, 14.498], [2.222, 4.593, 14.502], [3.49, 6.363, 14.527], [4.744, 1.034, 14.525], [2.51, 2.872, 16.0], [3.77, 4.638, 16.01], [5.027, 6.416, 16.031], [1.248, 1.091, 16.023], [0.871, 4.341, 16.245], [2.133, 6.116, 16.266], [3.382, 0.783, 16.262], [4.646, 2.559, 16.243], [2.415, 4.396, 17.753], [3.676, 6.175, 17.778], [4.937, 0.846, 17.755], [1.165, 2.62, 17.734], [0.782, 5.883, 18.015], [2.037, 0.532, 18.0], [3.299, 2.306, 17.975], [4.561, 4.098, 17.984], [2.322, 5.926, 19.537], [3.592, 0.593, 19.495], [4.849, 2.372, 19.455], [1.055, 4.153, 19.506], [0.699, 0.298, 19.748], [1.959, 2.074, 19.694], [3.229, 3.862, 19.719], [4.479, 5.651, 19.773]]}}, {"contact_face": "(10-11)", "contact_strains_percent": [3.4, -5.9], "area_angstrom2": 44.8, "formula": "C140Be78", "electron_barrier_eV": 4.43, "hole_barrier_eV": 0.87, "interface_energy_J_per_m2": 3.59, "k_mesh": [6, 4, 1], "largest_force_eV_per_angstrom": 0.342, "relaxation_settled": true, "thickest_mixed_layer_angstrom": 0.0, "contact_atoms": 78, "contact_atoms_over_3.6_angstrom_from_the_semiconductors": 42, "structure_from_the_learned_potential": {"lattice_angstrom": [[2.518, 3.561, 0.0], [-7.553, 7.121, 0.0], [0.706, 1.162, 31.504]], "species": ["Be", "Be", "Be", "Be", "Be", "Be", "Be", "Be", "Be", "Be", "Be", "Be", "Be", "Be", "Be", "Be", "Be", "Be", "Be", "C", "C", "C", "C", "C", "C", "C", "C", "C", "C", "C", "C", "C", "C", "C", "C", "C", "C", "C", "C", "C", "C", "C", "C", "C", "C", "C", "C", "C", "C", "C", "C", "C", "C", "C", "C", "C", "C", "C", "C", "C", "C", "C", "C", "C", "C", "C", "C", "C", "C", "C", "C", "C", "C", "C", "C", "C", "C", "C", "C", "C", "C", "C", "C", "C", "C", "C", "C", "C", "C", "C", "C", "C", "C", "C", "C", "C", "C", "C", "C", "C", "C", "C", "C", "C", "C", "C", "C", "C", "C", "C", "C", "C", "C", "C", "C", "C", "C", "C", "C", "C", "C", "C", "C", "C", "C", "C", "C", "C", "C", "C", "C", "C", "C", "C", "C", "C", "C", "C", "C", "C", "C", "C", "C", "C", "C", "C", "C", "C", "C", "C", "C", "C", "C", "C", "C", "C", "C", "C", "C", "Be", "Be", "Be", "Be", "Be", "Be", "Be", "Be", "Be", "Be", "Be", "Be", "Be", "Be", "Be", "Be", "Be", "Be", "Be", "Be", "Be", "Be", "Be", "Be", "Be", "Be", "Be", "Be", "Be", "Be", "Be", "Be", "Be", "Be", "Be", "Be", "Be", "Be", "Be", "Be", "Be", "Be", "Be", "Be", "Be", "Be", "Be", "Be", "Be", "Be", "Be", "Be", "Be", "Be", "Be", "Be", "Be", "Be", "Be"], "cartesian_positions_angstrom": [[1.644, 3.92, -11.513], [-6.419, 6.824, -11.502], [-4.417, 6.142, -11.511], [-2.396, 5.349, -11.502], [-0.343, 4.673, -11.504], [-1.182, 2.589, -11.375], [0.861, 1.856, -11.371], [-3.215, 3.271, -11.339], [-4.669, 8.316, -11.326], [-2.669, 7.594, -11.326], [-3.738, 4.83, -9.938], [0.143, 3.21, -9.928], [-1.765, 4.04, -9.842], [-3.878, 7.027, -9.572], [0.039, 1.038, -9.563], [-5.715, 5.688, -9.534], [-1.832, 6.101, -9.497], [-5.524, 9.36, -9.478], [-2.049, 1.997, -9.443], [-3.778, 4.384, -8.189], [-5.047, 7.115, -8.188], [-6.275, 7.999, -8.184], [2.505, 3.56, -8.173], [0.013, 3.627, -8.178], [-2.496, 3.542, -8.171], [1.262, 4.48, -8.16], [-3.753, 8.005, -8.161], [-2.518, 7.095, -8.152], [-1.266, 4.468, -8.151], [-3.779, 5.32, -6.94], [-5.031, 6.208, -6.935], [0.014, 2.676, -6.938], [-6.292, 8.905, -6.932], [-5.033, 9.783, -6.929], [-3.777, 8.898, -6.927], [-2.529, 6.204, -6.91], [-2.498, 2.655, -6.914], [-1.261, 5.356, -6.912], [-1.238, 1.799, -6.907], [-2.526, 7.107, -5.655], [-5.03, 7.116, -5.671], [-3.782, 4.436, -5.666], [-6.291, 8.005, -5.668], [0.009, 3.561, -5.664], [0.005, -0.004, -5.662], [-2.519, 3.551, -5.658], [1.27, 4.448, -5.66], [-1.26, 4.441, -5.66], [-3.776, 8.006, -5.658], [-5.04, 6.23, -4.406], [-2.526, 6.222, -4.396], [1.258, 1.776, -4.407], [-5.036, 9.789, -4.402], [-3.786, 5.333, -4.407], [-1.258, 1.775, -4.404], [-2.52, 2.663, -4.395], [-0.001, 2.668, -4.402], [-1.263, 5.334, -4.405], [-3.78, 8.896, -4.402], [-5.036, 7.121, -3.147], [-3.777, 8.011, -3.147], [-2.518, 3.561, -3.147], [-1.259, 4.451, -3.147], [-2.518, 7.121, -3.147], [-3.777, 4.451, -3.147], [-5.036, 10.682, -3.147], [-6.294, 8.011, -3.147], [0.0, 3.561, -3.147], [1.259, 4.451, -3.147], [-3.777, 8.902, -1.888], [-5.036, 6.231, -1.888], [-1.259, 5.341, -1.888], [-2.518, 2.67, -1.888], [-3.777, 5.341, -1.888], [-2.518, 6.231, -1.888], [1.259, 1.78, -1.888], [-5.036, 9.792, -1.888], [-1.259, 1.78, -1.888], [0.0, 2.67, -1.888], [-5.036, 7.121, -0.629], [-3.777, 8.011, -0.629], [-2.518, 3.561, -0.629], [-1.259, 4.451, -0.629], [-2.518, 7.121, -0.629], [-3.777, 4.451, -0.629], [-7.553, 7.121, -0.629], [-6.294, 8.011, -0.629], [0.0, 3.561, -0.629], [1.259, 4.451, -0.629], [-3.777, 8.902, 0.629], [-5.036, 6.231, 0.629], [-1.259, 5.341, 0.629], [-2.518, 2.67, 0.629], [-3.777, 5.341, 0.629], [-2.518, 6.231, 0.629], [1.259, 1.78, 0.629], [-5.036, 9.792, 0.629], [-1.259, 1.78, 0.629], [0.0, 2.67, 0.629], [-5.036, 7.121, 1.888], [-3.777, 8.011, 1.888], [-2.518, 3.561, 1.888], [-1.259, 4.451, 1.888], [-2.518, 7.121, 1.888], [-3.777, 4.451, 1.888], [-5.036, 10.682, 1.888], [-6.294, 8.011, 1.888], [0.0, 3.561, 1.888], [1.259, 4.451, 1.888], [-3.777, 8.902, 3.147], [-5.036, 6.231, 3.147], [-1.259, 5.341, 3.147], [-2.518, 2.67, 3.147], [-3.777, 5.341, 3.147], [-2.518, 6.231, 3.147], [-6.294, 8.902, 3.147], [-5.036, 9.792, 3.147], [-1.259, 1.78, 3.147], [0.0, 2.67, 3.147], [-3.779, 4.448, 4.401], [-1.256, 4.453, 4.403], [0.006, 3.563, 4.4], [-5.037, 7.115, 4.405], [-6.292, 8.01, 4.405], [-2.517, 7.114, 4.407], [-2.515, 3.56, 4.401], [-0.0, 0.001, 4.402], [1.262, 4.457, 4.408], [-3.777, 8.004, 4.402], [-3.786, 5.334, 5.66], [-1.259, 5.344, 5.661], [0.018, 2.682, 5.66], [-6.286, 8.901, 5.664], [-2.513, 2.669, 5.662], [-5.039, 6.233, 5.672], [-1.243, 1.791, 5.67], [-2.526, 6.224, 5.67], [-5.036, 9.802, 5.669], [-3.778, 8.899, 5.666], [0.014, 3.582, 6.913], [-1.252, 4.433, 6.916], [-3.786, 4.433, 6.918], [-2.53, 3.569, 6.915], [-6.29, 8.007, 6.933], [-5.025, 7.133, 6.936], [-2.522, 7.114, 6.941], [-0.004, 0.016, 6.943], [-3.766, 8.011, 6.943], [1.262, 4.468, 6.947], [-1.254, 5.326, 8.149], [0.006, 2.695, 8.157], [1.243, 1.79, 8.161], [-3.773, 5.317, 8.168], [-2.54, 2.683, 8.176], [-2.526, 6.169, 8.184], [-5.015, 6.236, 8.181], [-3.787, 8.92, 8.19], [-5.016, 9.797, 8.195], [-1.254, 1.852, 8.19], [-2.978, 4.228, 9.442], [-4.555, 7.573, 9.476], [-0.677, 3.689, 9.504], [-6.876, 7.684, 9.546], [-5.068, 5.202, 9.569], [1.374, 2.776, 9.573], [-0.778, 5.749, 9.843], [-2.68, 6.579, 9.935], [-1.307, 1.412, 9.944], [0.143, 2.21, 11.324], [-1.833, 2.969, 11.336], [-5.412, 8.601, 11.334], [-3.386, 7.94, 11.372], [-1.345, 7.213, 11.375], [-0.134, 4.451, 11.506], [-2.189, 5.131, 11.511], [-6.185, 6.533, 11.502], [1.89, 3.665, 11.518], [-4.177, 5.886, 11.522], [-0.689, 5.943, 13.049], [-1.199, 1.649, 13.038], [-2.709, 6.662, 13.049], [-4.73, 7.37, 13.053], [-6.733, 8.063, 13.044], [-1.519, 3.872, 13.27], [0.482, 3.138, 13.27], [-3.535, 4.586, 13.282], [-5.543, 5.304, 13.286], [-5.047, 9.556, 13.268], [-2.072, 5.379, 14.777], [-0.061, 4.66, 14.764], [-4.087, 6.094, 14.783], [-6.105, 6.797, 14.776], [1.953, 3.948, 14.763], [-2.903, 3.306, 15.011], [-0.892, 2.588, 15.004], [-2.397, 7.583, 15.018], [-4.412, 8.288, 15.014], [1.126, 1.877, 15.004], [-3.453, 4.813, 16.506], [-1.441, 4.095, 16.499], [-5.47, 5.524, 16.506], [-4.968, 9.793, 16.496], [0.57, 3.378, 16.492], [-1.765, 6.301, 16.746], [0.246, 5.582, 16.733], [-3.779, 7.013, 16.747], [-5.792, 7.724, 16.734], [-0.257, 1.306, 16.728], [-2.308, 7.824, 18.239], [-2.826, 3.527, 18.238], [-4.333, 8.527, 18.242], [1.197, 2.094, 18.222], [-0.81, 2.816, 18.227], [-3.144, 5.753, 18.471], [-1.136, 5.016, 18.461], [-5.162, 6.46, 18.465], [-7.166, 7.15, 18.456], [0.885, 4.298, 18.462]]}, "structure_relaxed_in_r2scan": {"lattice_angstrom": [[2.518, 3.561, 0.0], [-7.553, 7.121, 0.0], [0.707, 1.209, 31.492]], "species": ["Be", "Be", "Be", "Be", "Be", "Be", "Be", "Be", "Be", "Be", "Be", "Be", "Be", "Be", "Be", "Be", "Be", "Be", "Be", "C", "C", "C", "C", "C", "C", "C", "C", "C", "C", "C", "C", "C", "C", "C", "C", "C", "C", "C", "C", "C", "C", "C", "C", "C", "C", "C", "C", "C", "C", "C", "C", "C", "C", "C", "C", "C", "C", "C", "C", "C", "C", "C", "C", "C", "C", "C", "C", "C", "C", "C", "C", "C", "C", "C", "C", "C", "C", "C", "C", "C", "C", "C", "C", "C", "C", "C", "C", "C", "C", "C", "C", "C", "C", "C", "C", "C", "C", "C", "C", "C", "C", "C", "C", "C", "C", "C", "C", "C", "C", "C", "C", "C", "C", "C", "C", "C", "C", "C", "C", "C", "C", "C", "C", "C", "C", "C", "C", "C", "C", "C", "C", "C", "C", "C", "C", "C", "C", "C", "C", "C", "C", "C", "C", "C", "C", "C", "C", "C", "C", "C", "C", "C", "C", "C", "C", "C", "C", "C", "C", "Be", "Be", "Be", "Be", "Be", "Be", "Be", "Be", "Be", "Be", "Be", "Be", "Be", "Be", "Be", "Be", "Be", "Be", "Be", "Be", "Be", "Be", "Be", "Be", "Be", "Be", "Be", "Be", "Be", "Be", "Be", "Be", "Be", "Be", "Be", "Be", "Be", "Be", "Be", "Be", "Be", "Be", "Be", "Be", "Be", "Be", "Be", "Be", "Be", "Be", "Be", "Be", "Be", "Be", "Be", "Be", "Be", "Be", "Be"], "cartesian_positions_angstrom": [[1.631, 3.911, -11.479], [-6.42, 6.811, -11.472], [-4.4, 6.159, -11.495], [-2.404, 5.333, -11.541], [-0.353, 4.688, -11.514], [-1.201, 2.597, -11.364], [0.826, 1.869, -11.358], [-3.244, 3.27, -11.354], [-4.696, 8.34, -11.312], [-2.683, 7.626, -11.299], [-3.754, 4.823, -9.934], [0.144, 3.272, -9.924], [-1.777, 4.077, -9.862], [-3.958, 7.037, -9.568], [0.031, 1.098, -9.536], [-5.746, 5.689, -9.553], [-1.95, 6.156, -9.595], [-5.538, 9.412, -9.515], [-2.07, 2.019, -9.447], [-3.78, 4.409, -8.188], [-5.066, 7.134, -8.18], [-6.278, 8.024, -8.19], [2.499, 3.573, -8.177], [0.003, 3.603, -8.167], [-2.505, 3.578, -8.155], [1.239, 4.486, -8.153], [-3.758, 8.018, -8.158], [-2.52, 7.102, -8.156], [-1.261, 4.431, -8.121], [-3.787, 5.338, -6.943], [-5.037, 6.232, -6.935], [0.003, 2.676, -6.935], [-6.298, 8.911, -6.934], [-5.043, 9.795, -6.927], [-3.781, 8.921, -6.927], [-2.531, 6.216, -6.922], [-2.511, 2.657, -6.916], [-1.268, 5.364, -6.917], [-1.253, 1.801, -6.909], [-2.524, 7.121, -5.666], [-5.035, 7.13, -5.667], [-3.779, 4.447, -5.678], [-6.295, 8.016, -5.668], [0.008, 3.565, -5.67], [0.001, 0.007, -5.662], [-2.517, 3.566, -5.666], [1.264, 4.458, -5.661], [-1.255, 4.447, -5.665], [-3.777, 8.016, -5.667], [-5.033, 6.232, -4.41], [-2.516, 6.231, -4.408], [1.261, 1.782, -4.404], [-5.034, 9.793, -4.407], [-3.776, 5.339, -4.411], [-1.254, 1.78, -4.402], [-2.513, 2.67, -4.406], [0.002, 2.675, -4.409], [-1.255, 5.343, -4.407], [-3.776, 8.905, -4.404], [-5.036, 7.121, -3.147], [-3.777, 8.011, -3.147], [-2.518, 3.561, -3.147], [-1.259, 4.451, -3.147], [-2.518, 7.121, -3.147], [-3.777, 4.451, -3.147], [-5.036, 10.682, -3.147], [-6.294, 8.011, -3.147], [0.0, 3.561, -3.147], [1.259, 4.451, -3.147], [-3.777, 8.902, -1.888], [-5.036, 6.231, -1.888], [-1.259, 5.341, -1.888], [-2.518, 2.67, -1.888], [-3.777, 5.341, -1.888], [-2.518, 6.231, -1.888], [1.259, 1.78, -1.888], [-5.036, 9.792, -1.888], [-1.259, 1.78, -1.888], [0.0, 2.67, -1.888], [-5.036, 7.121, -0.629], [-3.777, 8.011, -0.629], [-2.518, 3.561, -0.629], [-1.259, 4.451, -0.629], [-2.518, 7.121, -0.629], [-3.777, 4.451, -0.629], [-7.553, 7.121, -0.629], [-6.294, 8.011, -0.629], [0.0, 3.561, -0.629], [1.259, 4.451, -0.629], [-3.777, 8.902, 0.629], [-5.036, 6.231, 0.629], [-1.259, 5.341, 0.629], [-2.518, 2.67, 0.629], [-3.777, 5.341, 0.629], [-2.518, 6.231, 0.629], [1.259, 1.78, 0.629], [-5.036, 9.792, 0.629], [-1.259, 1.78, 0.629], [0.0, 2.67, 0.629], [-5.036, 7.121, 1.888], [-3.777, 8.011, 1.888], [-2.518, 3.561, 1.888], [-1.259, 4.451, 1.888], [-2.518, 7.121, 1.888], [-3.777, 4.451, 1.888], [-5.036, 10.682, 1.888], [-6.294, 8.011, 1.888], [0.0, 3.561, 1.888], [1.259, 4.451, 1.888], [-3.777, 8.902, 3.147], [-5.036, 6.231, 3.147], [-1.259, 5.341, 3.147], [-2.518, 2.67, 3.147], [-3.777, 5.341, 3.147], [-2.518, 6.231, 3.147], [-6.294, 8.902, 3.147], [-5.036, 9.792, 3.147], [-1.259, 1.78, 3.147], [0.0, 2.67, 3.147], [-3.78, 4.454, 4.407], [-1.258, 4.451, 4.408], [0.005, 3.563, 4.406], [-5.04, 7.127, 4.403], [-6.296, 8.018, 4.41], [-2.523, 7.125, 4.403], [-2.52, 3.564, 4.403], [-0.002, 0.005, 4.407], [1.26, 4.461, 4.416], [-3.781, 8.019, 4.411], [-3.789, 5.348, 5.659], [-1.266, 5.349, 5.664], [0.005, 2.683, 5.67], [-6.296, 8.908, 5.67], [-2.52, 2.668, 5.664], [-5.045, 6.236, 5.662], [-1.255, 1.793, 5.681], [-2.528, 6.232, 5.663], [-5.041, 9.798, 5.67], [-3.784, 8.908, 5.673], [0.009, 3.583, 6.928], [-1.255, 4.434, 6.918], [-3.785, 4.439, 6.904], [-2.528, 3.58, 6.913], [-6.301, 8.0, 6.927], [-5.038, 7.129, 6.929], [-2.521, 7.121, 6.93], [-0.009, 0.008, 6.942], [-3.775, 8.003, 6.93], [1.26, 4.465, 6.949], [-1.262, 5.366, 8.123], [0.002, 2.698, 8.162], [1.238, 1.781, 8.16], [-3.761, 5.31, 8.153], [-2.537, 2.66, 8.155], [-2.525, 6.198, 8.165], [-5.021, 6.227, 8.178], [-3.795, 8.89, 8.187], [-5.006, 9.785, 8.186], [-1.258, 1.833, 8.194], [-2.967, 4.217, 9.449], [-4.537, 7.508, 9.516], [-0.569, 3.639, 9.601], [-6.846, 7.671, 9.557], [-5.07, 5.136, 9.535], [1.44, 2.758, 9.573], [-0.747, 5.719, 9.863], [-2.668, 6.523, 9.924], [-1.286, 1.414, 9.938], [0.161, 2.171, 11.302], [-1.796, 2.966, 11.356], [-5.38, 8.577, 11.315], [-3.348, 7.928, 11.359], [-1.322, 7.2, 11.365], [-0.118, 4.465, 11.545], [-2.17, 5.109, 11.516], [-6.174, 6.545, 11.475], [1.877, 3.638, 11.499], [-4.154, 5.886, 11.481], [-0.669, 5.956, 13.062], [-1.183, 1.639, 13.03], [-2.698, 6.66, 13.031], [-4.714, 7.366, 13.037], [-6.714, 8.054, 13.032], [-1.523, 3.888, 13.294], [0.473, 3.128, 13.262], [-3.537, 4.595, 13.276], [-5.552, 5.312, 13.277], [-5.057, 9.566, 13.271], [-2.062, 5.411, 14.768], [-0.057, 4.668, 14.756], [-4.081, 6.109, 14.763], [-6.094, 6.816, 14.765], [1.961, 3.96, 14.763], [-2.899, 3.327, 15.015], [-0.892, 2.586, 14.998], [-2.397, 7.6, 15.0], [-4.418, 8.298, 15.008], [1.12, 1.893, 15.006], [-3.441, 4.859, 16.496], [-1.434, 4.119, 16.478], [-5.454, 5.552, 16.488], [-4.951, 9.829, 16.486], [0.582, 3.407, 16.494], [-1.759, 6.338, 16.738], [0.246, 5.595, 16.725], [-3.776, 7.046, 16.73], [-5.792, 7.75, 16.728], [-0.252, 1.336, 16.73], [-2.288, 7.878, 18.232], [-2.81, 3.558, 18.2], [-4.312, 8.561, 18.223], [1.219, 2.133, 18.216], [-0.797, 2.85, 18.217], [-3.151, 5.807, 18.464], [-1.147, 5.05, 18.431], [-5.173, 6.513, 18.462], [-7.173, 7.2, 18.456], [0.882, 4.346, 18.462]]}}], "run_times": ["structure search with the learned potential PET-MAD, 6 runs (156 to 247 atoms): 1,112 to 1,728 s each on 16 vCPUs (AMD EPYC, Intel Xeon).", "r²SCAN relaxation in our DFT code, 4 runs (188 to 244 atoms): 132 to 439 s each on 16 vCPUs (AMD EPYC, Intel Xeon).", "r²SCAN single point in our DFT code (214 atoms): 415 s on 16 vCPUs (AMD EPYC).", "r²SCAN single point in our DFT code, 3 runs (188 to 244 atoms): 97 to 169 s each on 16 vCPUs (AMD EPYC)."]}